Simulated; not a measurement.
{"step": "Co(CH2CHCH2)* → Co* + CH2CHCH2*", "face": "CoSi₂(110)", "about": "Part of a network of reactions for the thermal atomic layer deposition of CoSi2 on itself. The slab was cut from the crystal at rev-vdW-DF2's lattice (a = 5.349 Å), and is 7.6 Å thick, with its lowest 60% of atoms held and Co and Si outermost. In rev-vdW-DF2 its surface energy is 16% above that of the lowest face that was tried, (111), at chemical potentials midway between those of the film's equilibria with its two neighbouring solids. In rev-vdW-DF2's tests of this slab with Cl, CO and an adatom, a finer k-mesh than the energies' moved an energy of adsorption by up to 0.03 eV (1.8%), a wider cell (where the site was the same) by 0.02 eV (1.3%), and more held layers by 0.03 eV (1.8%), where the percentages are of those energies' mean size.", "method": "Plane-wave PAW DFT in our DFT code. rev-vdW-DF2 made the structures and vibrations, from starts that learned potentials proposed, and r²SCAN+rVV10, optB88-vdW and RPBE are single points on those structures. optB88-vdW is close kin to rev-vdW-DF2, so their agreement shows little, and RPBE has no dispersion, so it binds large fragments too weakly. A star marks what is adsorbed. Each fragment is alone in its cell on a clean face, where a film that grows is crowded and rough. Energies are electronic, with no zero-point energy unless they say so. The slab is Co30Si60, with its lowest 54 atoms held, in a cell of 1.21 nm² by 25 Å, with a dipole correction. Its k-mesh is 2×2 shifted for structures and 3×3 shifted for energies, which are extrapolated from a Gaussian smearing of 0.2 eV. Each energy had a search for lower electronic states. rev-vdW-DF2's also tested for a magnet, and the other methods have spin only where it found one. Wavenumbers are with the slab held still, so by the reduced mass the stretch of a bond to one of its atoms is too low, by up to about half where that atom is much the lighter. Reactants and products are each at their lowest found, and apart, from runs that aren't among those timed here. Atoms count as bonded within 1.22 times the sum of their covalent radii plus 0.1 Å, and hollows of different stacking aren't told apart.", "search": "The learned potential PET-MAD began 32 scans, and refined the lowest, which it also tried at 24 other places. Another learned potential climbed from 32 copies of the lowest tops. DFT tried 4 of the lowest paths, and a lower one may exist. Moves between sites and conformers are taken to be faster than the step. One calculator jumped between all these structures, which is the likely cause of any warning on its trajectory's energy.", "known_errors": ["Against 15 barriers of small molecules on Ru, Rh, Ir and NiAl, derived from measurements (three are those of functionals that match molecular beams, one of them RPBE), the mean absolute error was 0.41 eV (46% of the mean size) in rev-vdW-DF2, 0.50 (55%) in r²SCAN+rVV10, 0.35 (39%) in optB88-vdW and 0.16 (18%) in RPBE. On average rev-vdW-DF2 put the 7 from the gas 0.56 eV (77%) too low, the 5 splittings on the surface 0.29 eV (31%) too low and the 3 recombinations 0.28 eV (22%) too high. In rev-vdW-DF2, 29 differences between them of over 0.2 eV (0.87 on average) were 58% off, and 86% had the right sign. So rev-vdW-DF2 missed our pass mark (0.2 eV and 25%, with differences under 50% off and 85% right in sign). RPBE met it. Trends between faces are barely tested. No measured case had a halogen, a precursor or a large ligand, or was on Mo or a silicide.", "In all 26 whole reactions that were checked against tabulated enthalpies (of metal halides, carbonyls and RuO₄), all four methods put the way from the gaseous precursor to the film too far uphill, by a mean 1.6 to 1.9 eV a molecule (47% to 57% of the mean size). Their spread doesn't show this error, and how it's shared among the steps is unknown.", "A random 162 steps were searched again on PET-MAD alone, about three times as hard and from another seed. In rev-vdW-DF2 its top was over 0.1 eV lower (about 14% of a typical barrier) in 24, and that much higher in 11. Only 10 of the lower ones were converged saddles that lead to the products, and those were at most 0.5 eV lower.", "As a test of the program alone, VASP made r²SCAN+rVV10 single points on the same structures for 1099 steps of smaller fragments without spin. Its barriers differed from our DFT code's by a mean 0.004 eV (0.6% of their mean size), and by at most 0.03."], "outcome": "The top is a saddle that was converged on DFT's forces, with a negative curvature along its mode. DFT relaxations from its two sides gave the structures before and after it. Those could stop at 0.05 eV/Å, so either may be a shelf and no true minimum.", "top_above_the_reactants_eV": {"rev-vdW-DF2": 0.47, "r²SCAN+rVV10": 0.49, "optB88-vdW": 0.54, "RPBE": 0.43, "range": "0.11 eV, 23% of their mean size (0.07 eV without RPBE)"}, "reaction_energy_eV": {"rev-vdW-DF2": -0.41, "r²SCAN+rVV10": -0.55, "optB88-vdW": -0.37, "RPBE": -0.46, "range": "0.18 eV, 40% of their mean size (0.18 eV without RPBE)", "signs": "agree"}, "rates": {"about": "By transition-state theory, at kT/h over the highest in free energy of the top and the two sides, with no tunnelling, diffusion or count of equivalent paths. Where two fragments meet, a constant is per site, and is to be multiplied by both coverages. The adsorbate's atoms vibrate harmonically on a rigid slab, with imaginary modes and those under 50 cm⁻¹ raised to that, which understates the entropy of what is loosely bound.", "°C": [200, 300, 400], "forward": {"rev-vdW-DF2_zero_point_change_to_the_top_eV": -0.01, "rev-vdW-DF2_prefactor_over_the_top_at_300_°C_per_s": "7.5e+12", "log10_rate_constant_per_s": {"rev-vdW-DF2": [8.0, 8.9, 9.5], "r²SCAN+rVV10": [7.8, 8.7, 9.3], "optB88-vdW": [7.2, 8.2, 9.0], "RPBE": [8.4, 9.2, 9.8], "range": [1.2, 1.0, 0.8], "range_without_RPBE": [0.8, 0.7, 0.5]}}, "backward": {"rev-vdW-DF2_zero_point_change_to_the_top_eV": -0.01, "rev-vdW-DF2_prefactor_over_the_top_at_300_°C_per_s": "1.5e+13", "log10_rate_constant_per_s": {"rev-vdW-DF2": [3.8, 5.5, 6.6], "r²SCAN+rVV10": [2.1, 4.1, 5.5], "optB88-vdW": [3.5, 5.2, 6.4], "RPBE": [3.7, 5.4, 6.6], "range": [1.7, 1.4, 1.1], "range_without_RPBE": [1.7, 1.4, 1.1]}}}, "in_rev-vdW-DF2": {"apart": {"Co(CH2CHCH2)*": "Co to 4 Co and 6 Si; C to 1 Si", "Co*": "Co to 4 Co and 6 Si", "CH2CHCH2*": "C to 1 Co and 1 Si; C to 1 Co; C to 1 Si"}, "along_the_path": {"before": {"eV_against_the_top_on_the_structures_mesh": -0.42, "parting_Co1–C7_Å": 2.07, "bonded": "Co to 4 Co and 6 Si; C to 1 Co (×2)"}, "top": {"eV_against_the_top_on_the_structures_mesh": 0.0, "parting_Co1–C7_Å": 2.63, "bonded": "Co to 4 Co and 6 Si; C to 1 Co (×3)"}, "after": {"eV_against_the_top_on_the_structures_mesh": -0.73, "parting_Co1–C7_Å": 3.53, "bonded": "Co to 4 Co and 6 Si; C to 1 Si; C to 1 Co (×2)"}}, "at_the_top": {"bonds_to_the_slab_Å": {"Co1–Si(s)": [2.31, 2.37, 2.38, 2.4, 2.41, 2.41], "Co1–Co(s)": [2.63, 2.63, 2.66, 2.68], "C2–Co(s)": [2.13], "C5–Co(s)": [2.03], "C7–Co(s)": [2.36]}, "own_bonds_Å": {"C2–H3": 1.09, "C2–H4": 1.09, "C2–C5": 1.43, "C5–H6": 1.09, "C5–C7": 1.42, "C7–H8": 1.09, "C7–H9": 1.09}, "bader_charge_e": -0.35, "bader_charges_e": {"Co1": -0.18, "C2": -0.17, "H3": 0.05, "H4": 0.04, "C5": -0.1, "H6": 0.05, "C7": -0.14, "H8": 0.04, "H9": 0.06}, "work_function_eV": {"clean": 5.09, "with_it": 4.54}, "d_band_centre_of_the_bonded_atoms_when_clean_eV": -1.32, "largest_move_of_a_slab_atom_Å": 0.36, "wavenumbers_cm-1": "64i 78 122 168 182 205 224 300 399 511 714 775 876 900 939 955 974 1178 1201 1366 1436 1450 3000 3033 3050 3097 3120", "structure_Å": "Co1 0.00 0.00 -0.02; C2 3.67 0.76 2.13; H3 4.49 1.47 2.25; H4 3.90 -0.26 2.46; C5 2.33 1.22 2.34; H6 2.15 2.28 2.55; C7 1.24 0.32 2.28; H8 1.42 -0.74 2.50; H9 0.24 0.67 2.53; Co(s) 0.58 -1.77 -1.88; Co(s) -0.65 1.73 -1.88; Si(s) 1.28 0.44 -1.90; Si(s) -1.36 -0.48 -1.95; Co(s) -2.53 -0.89 -0.02; Co(s) 2.50 0.85 0.36; Si(s) -0.71 -2.31 0.05; Si(s) -1.99 1.35 0.05; Si(s) 1.89 -1.44 -0.03; Si(s) 0.58 2.30 -0.04"}}, "run_times": ["a search for a fragment's poses with the learned potential PET-MAD (99 atoms): 1,395 s on 16 vCPUs (Intel Xeon).", "a search for a step's saddles with the learned potential PET-MAD (99 atoms): 1,347 s on 16 vCPUs (Intel Xeon).", "rev-vdW-DF2 search for a saddle and its ends in our DFT code, with the learned potential PET-MAD choosing the steps, 2 runs (99 atoms): 709 to 2,433 s each on 16 vCPUs (Intel Xeon).", "rev-vdW-DF2 relaxation of a slab in our DFT code (90 atoms): 25 s on 16 vCPUs (AMD EPYC).", "rev-vdW-DF2 single point on a slab in our DFT code, with a search for lower electronic states, 3 runs (90 to 99 atoms): 59 to 470 s each on 16 vCPUs (AMD EPYC, Intel Xeon).", "r²SCAN+rVV10 single point on a slab in our DFT code, with a search for lower electronic states, 2 runs (90 to 99 atoms): 132 to 351 s each on 16 vCPUs (AMD EPYC, Intel Xeon).", "optB88-vdW single point on a slab in our DFT code, with a search for lower electronic states, 2 runs (90 to 99 atoms): 57 to 154 s each on 16 vCPUs (AMD EPYC, Intel Xeon).", "RPBE single point on a slab in our DFT code, with a search for lower electronic states, 2 runs (90 to 99 atoms): 38 to 77 s each on 16 vCPUs (AMD EPYC, Intel Xeon).", "searches for saddles and their ends with a learned potential, and not DFT (99 atoms): 50 s on one shared H100.", "rev-vdW-DF2 force constants of an adsorbate by finite differences in our DFT code, 2 runs (99 atoms): 795 to 1,280 s each on 16 vCPUs (Intel Xeon)."]}